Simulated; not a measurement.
{"material": "Si₀.₅₆₂₅Ge₀.₄₃₇₅/Si₀.₉₀₆₂₅Sn₀.₀₉₃₇₅ on Si₀.₅Ge₀.₅(001)", "family": "junctions of silicon, germanium and tin", "design": {"substrate": "Si0.5Ge0.5", "face": "001", "first": "Si0.5625Ge0.4375", "second": "Si0.90625Sn0.09375"}, "junction": "Si₀.₅₆₂₅Ge₀.₄₃₇₅/Si₀.₉₀₆₂₅Sn₀.₀₉₃₇₅ on Si₀.₅Ge₀.₅(001)", "substrate": "Si0.5Ge0.5", "face": "001", "method": "VASP. Each layer is strained to the substrate's lattice and relaxed in r²SCAN+rVV10. Its band edges are HSE06's, plus the shift that spin–orbit coupling gives the valence edge in r²SCAN. A superlattice of the two, relaxed in r²SCAN, lines them up. An alloy's conduction edge is the centre of its lowest unfolded valley. Its valence edge comes from the centre of its cell's three top levels, split again by the standard three-band formula, with its parents' calculated splitting under this strain and the cell's own strength of spin–orbit coupling.", "check_against_measurements": {"summary": "Against 19 measured junctions on (001), the barrier for holes missed by 0.10 eV on average, which passed narrowly. Most were measured by only one laboratory each, 17 have pure silicon as one side, and only three differ in tin, by up to 10%. The four barriers for electrons all join silicon to alloys with at most 35% germanium, so those in germanium-rich or tin alloys are unchecked, as are junctions of germanium with its tin alloys, the (110) face and the gaps.", "properties": {"barrier for holes": {"bar": "met", "least_change_taken_as_resolved": "0.2 eV"}, "barrier for electrons": {"bar": "missed, with only four measured junctions against the six needed, though those were 0.05 eV off on average", "least_change_taken_as_resolved": "0.2 eV"}}}, "limits": "The atoms are at rest and the interfaces abrupt. Each layer is taken as coherent and uniform, whether or not it could be grown so. This method's gaps are mostly too small, by up to about 0.3 eV in cubic III–V compounds, 0.5 in cubic II–VI ones and 0.9 in ZnO, so it can close a narrow gap that is really open. Against the centre of the top levels in cells of 256 atoms, in r²SCAN without spin–orbit coupling, an alloy's valence edge was mostly within 0.04 eV, but up to 0.12 too low in alloys of very unlike anions, whose highest, partly localised level lay up to 0.18 above it. The small cell also mixes the valleys, so the conduction edge can lie 0.3 eV above the cell's lowest level, and is then uncertain by about 0.1.", "definition": "A barrier is the step in energy that a carrier meets in passing from the first layer into the second, as the mean of the superlattice's two interfaces. For electrons it is the second layer's conduction edge less the first's, and for holes the first layer's valence edge less the second's.", "barriers_eV": {"HSE06": {"electrons": -0.197, "holes": 0.092}, "HSE06 with spin–orbit coupling": {"electrons": -0.197, "holes": 0.081}}, "alignment_as_calculated": "of type II, with electrons in the second layer and holes in the first, whose edges lie 0.76 eV apart, though its smaller barrier is near enough to zero for the method's error to change the type", "first_layer": {"material": "Si0.5625Ge0.4375", "cell": "one special quasirandom structure of 32 atoms", "unstrained_a_by_Vegards_law_A": 5.527, "mean_strain_in_plane_percent": 0.25, "strain_along_growth_axis_percent": -0.34, "mean_tensile_stress_in_plane_GPa": 0.5, "mean_bond_lengths_A": {"Ge–Ge": 2.44, "Si–Ge": 2.399, "Si–Si": 2.361}, "band_gap_eV": {"HSE06": 0.999, "HSE06 with spin–orbit coupling": 0.955}, "HSE06_valleys_above_conduction_edge_eV": {"Δ": [0.08, 0.08, 0.0], "X": [0.19, 0.2, 0.14], "L": [0.54, 0.54, 0.55, 0.53], "Γ": [1.64]}, "splitting_of_top_two_valence_bands_from_its_parents_under_this_strain_eV": 0.023, "small_cells_own_highest_level_above_the_valence_edge_eV": -0.005, "structure_before_relaxing": {"cell_A": [[7.836, 0.0, 0.0], [0.0, 7.836, 0.0], [0.0, 0.0, 11.028]], "symbols": ["Si", "Si", "Ge", "Si", "Si", "Si", "Ge", "Si", "Ge", "Si", "Si", "Si", "Ge", "Ge", "Si", "Ge", "Si", "Si", "Si", "Si", "Si", "Ge", "Si", "Ge", "Ge", "Ge", "Si", "Ge", "Ge", "Ge", "Si", "Ge"], "positions_A": [[0.0, 0.0, 0.689], [1.959, 0.0, 2.068], [1.959, 1.959, 3.446], [0.0, 1.959, 4.825], [0.0, 0.0, 6.203], [1.959, 0.0, 7.582], [1.959, 1.959, 8.96], [0.0, 1.959, 10.339], [0.0, 3.918, 0.689], [1.959, 3.918, 2.068], [1.959, 5.877, 3.446], [0.0, 5.877, 4.825], [0.0, 3.918, 6.203], [1.959, 3.918, 7.582], [1.959, 5.877, 8.96], [0.0, 5.877, 10.339], [3.918, 0.0, 0.689], [5.877, 0.0, 2.068], [5.877, 1.959, 3.446], [3.918, 1.959, 4.825], [3.918, 0.0, 6.203], [5.877, 0.0, 7.582], [5.877, 1.959, 8.96], [3.918, 1.959, 10.339], [3.918, 3.918, 0.689], [5.877, 3.918, 2.068], [5.877, 5.877, 3.446], [3.918, 5.877, 4.825], [3.918, 3.918, 6.203], [5.877, 3.918, 7.582], [5.877, 5.877, 8.96], [3.918, 5.877, 10.339]]}, "structure_after_relaxing": {"cell_A": [[7.836, 0.0, 0.0], [0.0, 7.836, 0.0], [0.0, 0.0, 11.016]], "symbols": ["Si", "Si", "Ge", "Si", "Si", "Si", "Ge", "Si", "Ge", "Si", "Si", "Si", "Ge", "Ge", "Si", "Ge", "Si", "Si", "Si", "Si", "Si", "Ge", "Si", "Ge", "Ge", "Ge", "Si", "Ge", "Ge", "Ge", "Si", "Ge"], "positions_A": [[-0.007, 0.02, 0.712], [1.951, -0.017, 2.043], [1.959, 1.943, 3.442], [-0.016, 1.922, 4.815], [0.021, -0.006, 6.171], [1.952, -0.016, 7.53], [1.929, 1.914, 8.951], [-0.018, 1.922, 10.345], [0.021, 3.896, 0.687], [1.95, 3.935, 2.095], [1.93, 5.893, 3.414], [0.003, 5.915, 4.788], [-0.008, 3.926, 6.142], [1.95, 3.937, 7.584], [1.958, 5.922, 8.923], [0.003, 5.916, 10.314], [3.924, -0.008, 0.739], [5.884, 0.002, 2.07], [5.878, 1.913, 3.471], [3.935, 1.921, 4.817], [3.898, 0.02, 6.198], [5.885, 0.004, 7.557], [5.906, 1.942, 8.978], [3.937, 1.922, 10.346], [3.897, 3.927, 0.715], [5.886, 3.914, 2.128], [5.905, 5.921, 3.443], [3.914, 5.915, 4.788], [3.926, 3.895, 6.172], [5.886, 3.914, 7.614], [5.878, 5.893, 8.95], [3.915, 5.917, 10.315]]}}, "second_layer": {"material": "Si0.90625Sn0.09375", "cell": "one special quasirandom structure of 32 atoms", "unstrained_a_by_Vegards_law_A": 5.535, "mean_strain_in_plane_percent": 0.11, "strain_along_growth_axis_percent": -0.18, "mean_tensile_stress_in_plane_GPa": 0.3, "mean_bond_lengths_A": {"Si–Si": 2.37, "Si–Sn": 2.527, "Sn–Sn": 2.691}, "band_gap_eV": {"HSE06": 0.894, "HSE06 with spin–orbit coupling": 0.839}, "HSE06_valleys_above_conduction_edge_eV": {"Δ": [0.1, 0.09, 0.0], "X": [0.18, 0.2, 0.09], "L": [0.87, 0.9, 0.9, 0.9], "Γ": [1.92]}, "splitting_of_top_two_valence_bands_from_its_parents_under_this_strain_eV": 0.009, "small_cells_own_highest_level_above_the_valence_edge_eV": 0.064, "structure_before_relaxing": {"cell_A": [[7.836, 0.0, 0.0], [0.0, 7.836, 0.0], [0.0, 0.0, 11.059]], "symbols": ["Si", "Si", "Si", "Si", "Si", "Si", "Si", "Si", "Si", "Si", "Si", "Si", "Si", "Si", "Si", "Si", "Si", "Si", "Si", "Si", "Si", "Si", "Sn", "Si", "Si", "Si", "Si", "Si", "Si", "Sn", "Si", "Sn"], "positions_A": [[0.0, 0.0, 0.691], [1.959, 0.0, 2.074], [1.959, 1.959, 3.456], [0.0, 1.959, 4.838], [0.0, 0.0, 6.221], [1.959, 0.0, 7.603], [1.959, 1.959, 8.985], [0.0, 1.959, 10.368], [0.0, 3.918, 0.691], [1.959, 3.918, 2.074], [1.959, 5.877, 3.456], [0.0, 5.877, 4.838], [0.0, 3.918, 6.221], [1.959, 3.918, 7.603], [1.959, 5.877, 8.985], [0.0, 5.877, 10.368], [3.918, 0.0, 0.691], [5.877, 0.0, 2.074], [5.877, 1.959, 3.456], [3.918, 1.959, 4.838], [3.918, 0.0, 6.221], [5.877, 0.0, 7.603], [5.877, 1.959, 8.985], [3.918, 1.959, 10.368], [3.918, 3.918, 0.691], [5.877, 3.918, 2.074], [5.877, 5.877, 3.456], [3.918, 5.877, 4.838], [3.918, 3.918, 6.221], [5.877, 3.918, 7.603], [5.877, 5.877, 8.985], [3.918, 5.877, 10.368]]}, "structure_after_relaxing": {"cell_A": [[7.836, 0.0, 0.0], [0.0, 7.836, 0.0], [0.0, 0.0, 11.05]], "symbols": ["Si", "Si", "Si", "Si", "Si", "Si", "Si", "Si", "Si", "Si", "Si", "Si", "Si", "Si", "Si", "Si", "Si", "Si", "Si", "Si", "Si", "Si", "Sn", "Si", "Si", "Si", "Si", "Si", "Si", "Sn", "Si", "Sn"], "positions_A": [[0.042, -0.009, 0.742], [1.942, -0.004, 2.128], [1.94, 1.938, 3.451], [0.02, 1.937, 4.801], [0.024, 0.001, 6.16], [1.94, 0.014, 7.571], [1.951, 1.955, 8.986], [0.132, 1.951, 10.485], [0.022, 3.94, 0.719], [1.941, 3.921, 2.128], [1.957, 5.895, 3.432], [0.036, 5.89, 4.782], [0.133, 3.908, 6.063], [1.935, 3.898, 7.564], [1.849, 5.875, 8.872], [0.033, 5.903, 10.377], [3.883, 0.091, 0.843], [5.897, 0.019, 2.103], [5.896, 1.959, 3.479], [3.896, 1.937, 4.806], [3.898, -0.023, 6.188], [5.9, -0.077, 7.469], [5.867, 1.852, 9.093], [3.772, 1.947, 10.497], [3.897, 3.832, 0.819], [5.895, 3.898, 2.101], [5.876, 5.875, 3.452], [3.879, 5.888, 4.784], [3.779, 3.926, 6.093], [5.892, 4.001, 7.472], [6.007, 6.001, 8.969], [3.904, 5.896, 10.374]]}}, "superlattice_before_relaxing": {"cell_A": [[7.836, 0.0, 0.0], [0.0, 7.836, 0.0], [0.0, 0.0, 33.1]], "symbols": ["Si", "Si", "Ge", "Si", "Si", "Si", "Ge", "Si", "Ge", "Si", "Si", "Si", "Ge", "Ge", "Si", "Ge", "Si", "Si", "Si", "Si", "Si", "Ge", "Si", "Ge", "Ge", "Ge", "Si", "Ge", "Ge", "Ge", "Si", "Ge", "Si", "Si", "Ge", "Si", "Ge", "Si", "Si", "Si", "Si", "Si", "Si", "Si", "Ge", "Ge", "Si", "Ge", "Si", "Si", "Si", "Si", "Si", "Si", "Si", "Si", "Si", "Si", "Si", "Si", "Si", "Si", "Si", "Si", "Si", "Si", "Si", "Si", "Si", "Si", "Sn", "Si", "Si", "Si", "Si", "Si", "Si", "Sn", "Si", "Sn", "Si", "Si", "Si", "Si", "Si", "Si", "Si", "Si", "Si", "Si", "Si", "Si", "Si", "Si", "Si", "Si"], "positions_A": [[7.829, 0.02, 0.712], [1.951, 7.819, 2.043], [1.959, 1.943, 3.442], [7.82, 1.922, 4.815], [0.021, 7.83, 6.171], [1.952, 7.82, 7.53], [1.929, 1.914, 8.951], [7.818, 1.922, 10.345], [0.021, 3.896, 0.687], [1.95, 3.935, 2.095], [1.93, 5.893, 3.414], [0.003, 5.915, 4.788], [7.828, 3.926, 6.142], [1.95, 3.937, 7.584], [1.958, 5.922, 8.923], [0.003, 5.916, 10.314], [3.924, 7.828, 0.739], [5.884, 0.002, 2.07], [5.878, 1.913, 3.471], [3.935, 1.921, 4.817], [3.898, 0.02, 6.198], [5.885, 0.004, 7.557], [5.906, 1.942, 8.978], [3.937, 1.922, 10.346], [3.897, 3.927, 0.715], [5.886, 3.914, 2.128], [5.905, 5.921, 3.443], [3.914, 5.915, 4.788], [3.926, 3.895, 6.172], [5.886, 3.914, 7.614], [5.878, 5.893, 8.95], [3.915, 5.917, 10.315], [7.829, 0.02, 11.729], [1.951, 7.819, 13.059], [1.959, 1.943, 14.458], [7.82, 1.922, 15.832], [0.021, 3.896, 11.703], [1.95, 3.935, 13.111], [1.93, 5.893, 14.431], [0.003, 5.915, 15.804], [3.924, 7.828, 11.755], [5.884, 0.002, 13.087], [5.878, 1.913, 14.487], [3.935, 1.921, 15.833], [3.897, 3.927, 11.732], [5.886, 3.914, 13.145], [5.905, 5.921, 14.46], [3.914, 5.915, 15.804], [0.042, 7.827, 17.266], [1.942, 7.833, 18.652], [1.94, 1.938, 19.975], [0.02, 1.937, 21.325], [0.024, 0.001, 22.684], [1.94, 0.014, 24.096], [1.951, 1.955, 25.511], [0.132, 1.951, 27.009], [0.022, 3.94, 17.243], [1.941, 3.921, 18.653], [1.957, 5.895, 19.956], [0.036, 5.89, 21.306], [0.133, 3.908, 22.588], [1.935, 3.898, 24.088], [1.849, 5.875, 25.396], [0.033, 5.903, 26.902], [3.883, 0.091, 17.368], [5.897, 0.019, 18.628], [5.896, 1.959, 20.003], [3.896, 1.937, 21.33], [3.898, 7.813, 22.712], [5.9, 7.759, 23.994], [5.867, 1.852, 25.617], [3.772, 1.947, 27.021], [3.897, 3.832, 17.344], [5.895, 3.898, 18.625], [5.876, 5.875, 19.977], [3.879, 5.888, 21.308], [3.779, 3.926, 22.617], [5.892, 4.001, 23.997], [6.007, 6.001, 25.494], [3.904, 5.896, 26.898], [0.042, 7.827, 28.316], [1.942, 7.833, 29.702], [1.94, 1.938, 31.026], [0.02, 1.937, 32.375], [0.022, 3.94, 28.293], [1.941, 3.921, 29.703], [1.957, 5.895, 31.006], [0.036, 5.89, 32.356], [3.883, 0.091, 28.418], [5.897, 0.019, 29.678], [5.896, 1.959, 31.053], [3.896, 1.937, 32.38], [3.897, 3.832, 28.394], [5.895, 3.898, 29.675], [5.876, 5.875, 31.027], [3.879, 5.888, 32.358]]}, "superlattice_after_relaxing": {"cell_A": [[7.836, 0.0, 0.0], [0.0, 7.836, 0.0], [0.0, 0.0, 33.1]], "symbols": ["Si", "Si", "Ge", "Si", "Si", "Si", "Ge", "Si", "Ge", "Si", "Si", "Si", "Ge", "Ge", "Si", "Ge", "Si", "Si", "Si", "Si", "Si", "Ge", "Si", "Ge", "Ge", "Ge", "Si", "Ge", "Ge", "Ge", "Si", "Ge", "Si", "Si", "Ge", "Si", "Ge", "Si", "Si", "Si", "Si", "Si", "Si", "Si", "Ge", "Ge", "Si", "Ge", "Si", "Si", "Si", "Si", "Si", "Si", "Si", "Si", "Si", "Si", "Si", "Si", "Si", "Si", "Si", "Si", "Si", "Si", "Si", "Si", "Si", "Si", "Sn", "Si", "Si", "Si", "Si", "Si", "Si", "Sn", "Si", "Sn", "Si", "Si", "Si", "Si", "Si", "Si", "Si", "Si", "Si", "Si", "Si", "Si", "Si", "Si", "Si", "Si"], "positions_A": [[7.825, -0.004, 0.673], [1.96, 7.812, 2.0], [1.96, 1.942, 3.409], [7.822, 1.92, 4.797], [0.023, 7.829, 6.163], [1.951, 7.819, 7.534], [1.927, 1.91, 8.968], [7.82, 1.916, 10.375], [0.009, 3.926, 0.676], [1.96, 3.944, 2.063], [1.94, 5.896, 3.394], [0.003, 5.919, 4.765], [7.828, 3.926, 6.133], [1.949, 3.937, 7.59], [1.958, 5.924, 8.937], [0.005, 5.919, 10.342], [3.928, 7.837, 0.66], [5.876, 0.005, 2.034], [5.876, 1.908, 3.453], [3.932, 1.918, 4.803], [3.897, 0.023, 6.197], [5.887, 0.004, 7.563], [5.907, 1.939, 8.999], [3.936, 1.917, 10.377], [3.908, 3.922, 0.663], [5.876, 3.913, 2.116], [5.895, 5.927, 3.422], [3.915, 5.918, 4.784], [3.926, 3.892, 6.17], [5.888, 3.913, 7.622], [5.879, 5.895, 8.968], [3.913, 5.921, 10.342], [7.83, 0.019, 11.776], [1.95, 7.818, 13.123], [1.958, 1.951, 14.527], [7.805, 1.952, 15.9], [0.026, 3.895, 11.732], [1.948, 3.934, 13.156], [1.926, 5.882, 14.495], [-0.002, 5.88, 15.885], [3.923, 7.826, 11.804], [5.886, -0.001, 13.147], [5.879, 1.931, 14.53], [3.95, 1.953, 15.898], [3.892, 3.928, 11.763], [5.887, 3.916, 13.169], [5.91, 5.902, 14.513], [3.92, 5.879, 15.866], [-0.015, 7.834, 17.239], [1.961, 7.843, 18.542], [1.967, 1.927, 19.914], [0.027, 1.932, 21.264], [0.03, 0.005, 22.653], [1.938, 0.017, 24.083], [1.95, 1.957, 25.505], [0.139, 1.952, 27.014], [-0.01, 3.915, 17.241], [1.962, 3.904, 18.579], [1.962, 5.9, 19.877], [0.055, 5.891, 21.271], [0.141, 3.9, 22.551], [1.931, 3.895, 24.072], [1.847, 5.875, 25.384], [0.038, 5.906, 26.9], [3.933, 0.015, 17.246], [5.875, -0.009, 18.619], [5.871, 1.956, 19.967], [3.892, 1.933, 21.313], [3.893, 7.811, 22.697], [5.904, 7.76, 23.976], [5.867, 1.853, 25.615], [3.765, 1.947, 27.028], [3.929, 3.899, 17.248], [5.875, 3.92, 18.616], [5.874, 5.872, 19.984], [3.862, 5.89, 21.281], [3.772, 3.927, 22.597], [5.896, 3.999, 23.974], [6.008, 6.001, 25.485], [3.9, 5.898, 26.899], [0.057, 7.827, 28.328], [1.937, 7.83, 29.762], [1.931, 1.961, 31.075], [-0.003, 1.939, 32.427], [0.028, 3.944, 28.299], [1.936, 3.932, 29.732], [1.955, 5.881, 31.089], [-0.021, 5.902, 32.395], [3.866, 0.092, 28.436], [5.9, 0.026, 29.665], [5.906, 1.956, 31.053], [3.921, 1.939, 32.384], [3.89, 3.834, 28.405], [5.898, 3.898, 29.674], [5.878, 5.886, 31.006], [3.936, 5.902, 32.388]]}, "run_times": ["r²SCAN+rVV10 relaxation of a strained layer in VASP, 2 runs (32 atoms): 1,330 to 1,490 s each on 16 vCPUs (AMD EPYC).", "r²SCAN and HSE06 levels of a strained layer in VASP, 2 runs (32 atoms): 703 to 1,270 s each on 16 vCPUs (AMD EPYC, Intel Xeon).", "r²SCAN levels of a strained layer, without and with spin–orbit coupling, in VASP, 2 runs (32 atoms): 215 to 476 s each on 16 vCPUs (AMD EPYC, Intel Xeon).", "r²SCAN relaxation of the superlattice in VASP (96 atoms): 326 s on 60 vCPUs (Intel Xeon)."]}